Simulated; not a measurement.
{"formula": "ScAu4Zn6", "space_group": "P-6m2", "property": "relaxed structure and formation energy", "method": {"name": "r²SCAN", "program": "our DFT code", "known_error": "On alloys and other crystals with few anions or none in our tests, it missed measured formation enthalpies by 0.05 eV per atom and volumes by 1.5% on average. Its competing phases and elements may have used any of our builds. Put on one zero, their energies agreed within 0.13 meV per atom in nine of ten, but about one magnetic run in fifty ended in another state."}, "notes": ["A learned potential took the relaxation's first steps, and DFT finished it. No distortion of lower symmetry was looked for, except any that an order of spins or orbitals brings, so the crystal may be unstable against one.", "The values with spin–orbit coupling rest on a further run, with no atom moved. All the others leave it out. In our tests on six compounds, our DFT code and VASP differed by 0.01 eV per atom on average in the coupling's effect on the formation energy.", "The hull is built from a list of measured and predicted phases of these elements, in the same method. Most of those were relaxed by a learned potential and then loosely by DFT, which in a few left the potential's cell as it was.", "In our tests the cohesive energies of 22 transition metals missed by 0.4 eV per atom on average, and a compound carries its elements' errors in proportion.", "The states at the Fermi level are averaged over about 0.1 eV.", "A label such as Au1 counts that element's sites, in the structure's order.", "The formation energy is relative to hcp Sc (ferromagnetic in r²SCAN, unlike the real metal; the moments lower that metal by about 40 meV per Sc atom), fcc Au and hcp Zn.", "Our list of phases has no other structure of this formula, so none was compared."], "structure": {"cell": {"a": 7.718, "c": 3.664}, "sites": [["Sc", "1a", 0, 0, 0], ["Au", "1c", "1/3", "2/3", 0], ["Au", "3k", 0.8156, 0.1844, 0.5], ["Zn", "3j", 0.5315, 0.4685, 0], ["Zn", "3k", 0.1942, 0.8058, 0.5]], "relaxed_in": "r²SCAN", "before_relaxation": {"source": "a calculated one from the Alexandria database", "space_group": "P-6m2", "cell": {"a": 7.921, "c": 3.612}, "sites": [["Sc", "1a", 0, 0, 0], ["Au", "1c", "1/3", "2/3", 0], ["Au", "3k", 0.8188, 0.1812, 0.5], ["Zn", "3j", 0.5305, 0.4695, 0], ["Zn", "3k", 0.1925, 0.8075, 0.5]]}}, "values": {"formation_energy_eV_per_atom": -0.299, "energy_above_hull_meV_per_atom": 71, "cohesive_energy_eV_per_atom": 2.71, "band_gap_eV": 0.0, "states_at_fermi_level_per_eV_per_atom": 0.38, "unenhanced_sommerfeld_coefficient_mJ_per_K2_per_mol_of_atoms": 0.89, "density_g_per_cm3": 10.76, "volume_Å3_per_atom": 17.18, "magnetic_order": "none", "formation_energy_with_spin_orbit_eV_per_atom": -0.315, "band_gap_with_spin_orbit_eV": 0.0, "states_at_fermi_level_with_spin_orbit_per_eV_per_atom": 0.4, "dimensions_of_bonding": 3, "is_polar": false, "nearest_neighbours_Å": {"Au–Zn": 2.53, "Sc–Au": 3.07}, "neighbours": {"Sc": "6 Au at 3.07 Å, 6 Zn at 3.18 Å and 2 Sc at 3.66 Å", "Au1": "9 Zn (6 at 2.61 and 3 at 2.65 Å) [tricapped trigonal prism]", "Au2": "6 Zn (2 at 2.53 and 4 at 2.64 Å) and 2 Sc at 3.07 Å", "Zn1": "5 Au (4 at 2.64 and 1 at 2.65 Å) and 6 Zn (4 at 2.98 and 2 at 3.13 Å)", "Zn2": "4 Au (2 at 2.53 and 2 at 2.61 Å), 4 Zn at 2.98 Å and 2 Sc at 3.18 Å"}, "shortest_distances_of_other_pairs_Å": {"Au–Au": 3.45}, "lowest_mixture_of_other_formulas": [{"formula": "AuZn3", "space_group": "Pm-3n", "share_of_atoms": 0.727, "formation_energy_eV_per_atom": -0.18, "structure_is_from": "the Materials Project"}, {"formula": "ScAu2", "space_group": "I4/mmm", "share_of_atoms": 0.273, "formation_energy_eV_per_atom": -0.874, "structure_is_from": "the Materials Project"}], "energy_above_that_mixture_meV_per_atom": 71}, "notes_on_the_results": {"notes": ["No lower state came from starting with parallel or opposed spins."]}, "run_times": {"relaxation_and_ground_state": ["The learned potential PET-MAD, first guess at the structure, which DFT may not use (11 atoms): 20 s on 4 vCPUs (AMD EPYC).", "Our DFT code, r²SCAN single point, 7 runs (11 atoms): from 16 s (250 k-points, light settings) to 41 s (250 k-points, spin-polarised, light settings) on 4 vCPUs (Intel Xeon), summing to 3.5 min.", "Our DFT code, r²SCAN single point, 3 runs (22 atoms, spin-polarised, light settings): from 22 s (180 k-points) to 30 s (5×5×5 k-mesh) on 16 vCPUs, summing to 82 s.", "Our DFT code, r²SCAN relaxation, 2 runs (11 atoms): 15 s (637 k-points, 8 steps) and 17 s (275 k-points, 11 steps) on 16 vCPUs (AMD EPYC).", "Our DFT code, r²SCAN single point with band energies (11 atoms, 275 k-points, bands at 132 k-points): 24 s on 16 vCPUs (Intel Xeon).", "Our DFT code, r²SCAN single point with density of states (11 atoms, 128 k-points, 1,024-point k-mesh for the density of states): 28 s on 4 vCPUs (Intel Xeon).", "Our DFT code, r²SCAN+SOC single point with density of states (11 atoms, 128 k-points, 1,024-point k-mesh for the density of states): 17 s on 16 vCPUs (AMD EPYC).", "Together these used 59 vCPU-minutes."]}}